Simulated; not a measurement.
{"formula": "TbTe3", "space_group": "Cmcm", "property": "one free layer's structure and bands, and the energy to peel it off the crystal", "method": {"name": "r²SCAN+rVV10", "program": "our DFT code", "known_error": "In our tests its exfoliation energies lay within the wide scatter of measurements for three crystals and 35% under the one measurement for a fourth, and of gapless layers only graphene has been compared, whose work function it put 0.3 eV too low."}, "notes": ["The layer's values leave out spin–orbit coupling.", "The shortest contact between the crystal's layers is Te–Te.", "The layer was relaxed with about 14 Å of vacuum between its images, keeping its symmetry, and wasn't tested for distortions or unstable vibrations. Its cell is converged to about 0.3% by its stress, with any steps made between relaxations in fixed cells.", "The space group and the ground state are the bulk crystal's, as are the sizes of the errors in the later notes, though their warnings about the method hold for the layer too.", "The remaining notes are on the crystal's structure and ground state.", "Tb is calculated as trivalent, with its 4f electrons held in the core, so their moment and levels are left out. Its PAW file is pslibrary's, regenerated with an added f projector that was set by agreement with VASP.", "The ground state's values with spin–orbit coupling are our DFT code's without it, plus the changes that VASP finds in r²SCAN, since our DFT code can't add it with our PAW files that hold 4f electrons in the core."], "structure": {"free_layer": {"layer_group_in_its_standard_setting": "pmmn", "cell": {"a": 4.268, "b": 4.369, "gamma": 90.0}, "columns": ["element", "x", "y", "height_Å"], "atoms": [["Tb", 0.75, 0.75, -2.059], ["Tb", 0.25, 0.25, 2.059], ["Te", 0.25, 0.75, -4.561], ["Te", 0.75, 0.25, -4.555], ["Te", 0.25, 0.25, -1.138], ["Te", 0.75, 0.75, 1.138], ["Te", 0.25, 0.75, 4.555], ["Te", 0.75, 0.25, 4.561]], "relaxed_in": "r²SCAN+rVV10"}, "bulk_crystal": {"cell": {"a": 4.275, "b": 25.722, "c": 4.359}, "sites": [["Tb", "4c", 0, 0.17, 0.25], ["Te", "4c", 0, 0.2942, 0.25], ["Te", "4c", 0, 0.5727, 0.25], ["Te", "4c", 0, 0.9271, 0.25]], "relaxed_in": "r²SCAN+rVV10", "starting_structure": "a calculated one from the Materials Project"}}, "values": {"exfoliation_energy_meV_per_Å2": 23.5, "exfoliation_energy_meV_per_atom": 55, "layer_band_gap_eV": 0.0, "layer_states_at_fermi_level_per_eV_per_atom": 0.19, "layer_work_function_eV": 4.96, "layer_magnetic_order_without_4f_moments": "none", "layer_thickness_between_outermost_nuclei_Å": 9.12, "layer_strain_when_freed_percent": {"least": -0.2, "greatest": 0.2}, "layer_spacing_in_the_crystal_Å": 12.86, "shortest_contact_between_layers_Å": 4.31}, "ground_state": {"method": "r²SCAN+rVV10", "program": "our DFT code", "energy_above_hull_meV_per_atom": 0, "magnetic_order_without_4f_moments": "none"}, "run_times": {"this_property": ["Our DFT code, r²SCAN+rVV10 single point, 7 runs (8 atoms): from 18 s (169 k-points, spin-polarised, cell with vacuum) to 40 s (1,014 k-points) on 16 vCPUs (AMD EPYC), summing to 2.9 min.", "Our DFT code, r²SCAN+rVV10 single point, 2 runs (8 atoms, 169 k-points, cell with vacuum): 37 to 43 s each on 4 vCPUs (AMD EPYC).", "Our DFT code, r²SCAN+rVV10 relaxation in a fixed cell, 4 runs (8 atoms, 169 k-points, cell with vacuum): from 14 s (2 steps) to 17 s (4 steps) on 16 vCPUs (AMD EPYC), summing to 60 s.", "Our DFT code, r²SCAN+rVV10 single point with band energies (8 atoms, 169 k-points, bands at 129 k-points, cell with vacuum): 18 s on 16 vCPUs (AMD EPYC).", "Together these used 73 vCPU-minutes."]}}